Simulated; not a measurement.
{"formula": "Ca2GeO4", "space_group": "I4/mmm", "property": "point defect", "of": {"defect": "N on O's site", "site": ["O", "4c", 0, 0.5, 0]}, "method": {"name": "HSE06 supercell at one k-point, with the atoms held where r²SCAN left them after a search in PBEsol, and corrected for its size", "program": "VASP 6.6.1, with our DFT code for the band gap and the permittivities, and pydefect 0.10.1 for the correction"}, "notes": ["Each charge's spin was chosen at a k-point that splits degenerate levels, and in PBEsol unless another came close there, so a higher one may be the true one. Only the nearest neighbours are listed, so longer bonds may be left out.", "The remaining notes are on the crystal's structure and ground state.", "A real form can lie above another if it is made at high pressure or temperature. DFT can also misrank two forms, as r²SCAN puts rutile above anatase, and hcp Co above bcc.", "The gap in r²SCAN is typically 20 to 30% too narrow, by our tests."], "caution": "Some of these results are doubtful; see the notes after them.", "values": {"host_band_gap_eV": 5.08, "stable_charges": [3, 2, 1, 0, -1], "transition_levels": [{"charges": "+3/+2", "above_valence_band_eV": 0.47, "below_conduction_band_eV": 4.62}, {"charges": "+2/+1", "above_valence_band_eV": 1.46, "below_conduction_band_eV": 3.63}, {"charges": "+1/0", "above_valence_band_eV": 1.6, "below_conduction_band_eV": 3.48}, {"charges": "0/-1", "above_valence_band_eV": 1.94, "below_conduction_band_eV": 3.15}]}, "structure": {"cell": {"a": 3.73, "c": 11.706}, "sites": [["Ca", "4e", 0, 0, 0.3543], ["Ge", "2a", 0, 0, 0], ["O", "4c", 0, 0.5, 0], ["O", "4e", 0, 0, 0.1614]], "relaxed_in": "r²SCAN", "starting_structure": "a calculated one from the Materials Project"}, "ground_state": {"method": "r²SCAN", "program": "our DFT code", "energy_above_hull_meV_per_atom": 99, "magnetic_order": "none"}, "notes_on_the_results": {"notes": ["Charges from +3 to −1 were calculated, in a supercell of 63 atoms whose images lie 9.8 Å apart. There, at one mean-value k-point, away from Γ, VASP relaxed 18 defect structures with PBEsol, and then, with r²SCAN, the best at each charge that the defect held. A relaxation stops, often at its first step in the second functional, once it is predicted to gain under 4 meV more in the first or 8 meV in the second, and that gain is counted. One that runs out of steps may have up to 50 meV left. The size correction (after Kumagai and Oba) uses a static permittivity of 12 to 25 by axis. Of two sites it is on the one that is lowest at a charge of −1, by 0.32 eV in PBEsol. Its other charges were started only there, and on another site its levels may differ.", "VASP then ran HSE06 on five of the defect's structures and on the perfect cell, with the atoms held. Those are the states that were stable in r²SCAN or might become so, and the hybrid hasn't tested any other charge. The valence-band top is the perfect cell's highest level, moved by r²SCAN's step from its k-point to the true top, and the gap of 5.1 eV is HSE06's by our DFT code.", "As the Fermi level rises through the gap, the defect's charge goes from +3 to +2, then +1, then 0, then −1. (+3/+2) lies 0.47 eV above the valence-band top and 4.62 eV below the conduction-band bottom. (+2/+1) lies 1.46 eV above the valence-band top and 3.63 eV below the conduction-band bottom. (+1/0) lies 1.60 eV above the valence-band top and 3.48 eV below the conduction-band bottom. (0/−1) lies 1.94 eV above the valence-band top and 3.15 eV below the conduction-band bottom.", "Counting from the valence-band top, the study from r²SCAN's energies, in the same gap, has (+3/+2) at 0.53 eV; (+2/0) at 1.35 eV; (0/−1) at 2.02 eV.", "At a charge of −1, it has 2 Ge at 1.83 Å and 4 Ca at 2.48 Å, where O had 2 Ge at 1.87 Å and 4 Ca at 2.53 Å. At a charge of 0, with one unpaired electron and 67% of the atoms' spin on one N, it has 2 Ge at 1.88 Å and 4 Ca at 2.56 Å, where O had 2 Ge at 1.87 Å and 4 Ca at 2.53 Å. At a charge of +1, it has 1 O at 1.56 Å, 2 Ge at 1.86 to 2.05 Å and 2 Ca at 2.44 Å, where O had 2 Ge at 1.87 Å and 4 Ca at 2.53 Å (of which 2 Ca are now 2.86 Å away), and lies 0.5 Å off the site, and one O atom has moved 1.0 Å off its site. At a charge of +2, with one unpaired electron and 82% of the atoms' spin on one N and one O, it has 1 O at 1.37 Å, 1 Ge at 1.90 Å and 2 Ca at 2.52 Å, where O had 2 Ge at 1.87 Å and 4 Ca at 2.53 Å (of which 2 Ca are now 3.08 Å away and 1 Ge is now 2.16 Å away), and lies 0.7 Å off the site, and one O atom has moved 1.3 Å off its site. At a charge of +3, with two unpaired electrons and 78% of the atoms' spin on one N and one O, it has 1 O at 1.28 Å, 1 Ge at 2.03 Å and 2 Ca at 2.45 Å, where O had 2 Ge at 1.87 Å and 4 Ca at 2.53 Å (of which 2 Ca are now 3.28 Å away and 1 Ge is now 2.45 Å away), and lies 0.9 Å off the site, and one O atom has moved 1.2 Å off its site.", "At a charge of +3, HSE06 leaves a force of 1.4 eV/Å, net of any in the perfect cell, on an atom, so that state might gain up to some tenths of an eV by relaxing.", "At a charge of +3 and −1 at least one starting structure didn't settle, or rearranged the whole cell, and is left out.", "The charge +1 is stable by only 0.07 eV, which is within this method's error, so it may not be stable at all. In the study in r²SCAN, the last hole at a charge of +3 is bound hardly more deeply, if at all, than one that traps itself in the perfect crystal, which gains 0.52 eV with its self-interaction avoided. So it may belong or pass to the host, and that charge may not be stable. HSE06 often makes so wide a gap too narrow, by a few tenths of an eV or, in the widest, by over 2 eV, so levels may lie further from one edge or both than is given, and one just inside the true gap may be missed.", "The remaining notes are on the crystal's structure and ground state.", "The crystal lies 99 meV per atom above another structure of this formula, a measured one (COD 2104154) in space group Pnma."], "on_the_method": {"known_error": "Only two deep acceptors' levels were checked, which were 0.06 and 0.13 eV deeper than measured."}}, "run_times": {"this_property": ["Our DFT code, r²SCAN single point (7 atoms, 100 k-points): 5 s on 4 vCPUs (AMD EPYC).", "Our DFT code, HSE06 single point with band energies (7 atoms, 75 k-points, bands at 3 k-points): 16 s on 16 vCPUs (AMD EPYC).", "Our DFT code, r²SCAN single point with band energies (7 atoms, 243 k-points, bands at 4 k-points): 4 s on 4 vCPUs (AMD EPYC).", "Our DFT code, r²SCAN DFPT Γ-point phonons, permittivity and Born charges with their ground state (7 atoms, 100 k-points, further k-points of its own for the field's response): 20 s on 4 vCPUs (AMD EPYC).", "pydefect, finite-size charge corrections, 24 runs: 2 to 3 s each on 4 vCPUs (AMD EPYC), summing to 63 s.", "Its runs, timed or not, include those on the perfect crystal, and the semilocal search for the defect's structures."]}}